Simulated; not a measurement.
{"material": "amorphous Sr₀.₆Ti₀.₄O₁.₄ on GaN", "family": "amorphous insulators on GaN and silicon carbide", "design": {"channel": "GaN", "host": "Sr", "guest": "Ti", "share": 0.4, "nitrogen": 0}, "what": "one periodic stack of amorphous Sr₀.₆Ti₀.₄O₁.₄ and GaN(0001), with two interfaces", "formula": "Ga120Sr27Ti18H18N120O72", "method": "Quenched from the melt with the learned potential PET-MAD, and partly relaxed in r²SCAN with the channel's inner planes held. The barriers use this stack's line-up, HSE06 edges for the channel, and dielectric-dependent PBE0 edges for the vibrating glass. The channel is two mirrored halves, whose backs are capped with hydrogen and face each other across a gap.", "check_against_measurements": {"summary": "Barriers for holes were compared with 18 photoemission values from three groups, mostly of simple oxides on GaN. A change of insulator within one group's values was 0.63 eV off, against 1.03 eV for predicting no change, but among the metal oxides alone it was hardly better than predicting no change. Barriers for electrons failed the same check (1.6 eV off, no better than no change), and oxynitrides, the interface's own dipole and the other properties are unchecked.", "properties": {"barrier for holes": {"bar": "missed, with an error in a change of 0.63 eV, where 0.5 was allowed and predicting no change gives 1.03", "least_change_taken_as_resolved": "0.65 eV"}}, "failed": {"barrier for electrons": "an error in a change of 1.63 eV, against a bar of 0.50 and 1.60 for predicting no change"}}, "known_limit": "Against 12 measured cases on GaN and SiC, ten of this method's conduction edges were within about 0.8 eV, as often high as low. MgO's was about 3 eV too low, and that of an oxide of Al and Ti 1.5 eV too high. So a change in the barrier for electrons between insulators was no better than predicting none.", "caveats": ["By our own rule, a cell is partly crystallised if its cations' strongest Bragg peak is over half a perfect crystal's. Glassy ones have 0.15 to 0.4 of it, and some lie between.", "The hybrid's gaps of these glasses can miss those of real films by about 2 eV either way. Silica's is 9.9 eV against a measured 8.9 (Afanas'ev and Stesmans, 2000), and MgO's barriers on GaN are 2.3 eV for holes and 0.1 for electrons, against a measured 1.2 and 2.8 (Supardan and colleagues, 2019)."], "quench_ps": 13.8, "partly_crystallised": false, "strongest_bragg_peak_of_the_cations": 0.306, "barriers_ev": {"electrons": 1.19, "holes": 1.491}, "r2scan_gap_at_one_k_point_ev": 2.304, "largest_force_left_ev_angstrom": 0.103, "structure_from_learned_potential": {"lattice_angstrom": [[9.567, 5.524, 0.0], [-9.567, 5.524, 0.0], [0.0, 0.0, 49.138]], "sites_fractional": [["Ga", 0.0097, 0.5096, 0.5703], ["Ga", 0.1699, 0.8367, 0.5724], ["Ga", 0.0025, 0.0018, 0.5707], ["Ga", 0.17, 0.3375, 0.5623], ["Ga", 0.3385, 0.6748, 0.57], ["Ga", 0.3388, 0.169, 0.573], ["Ga", 0.5009, 0.502, 0.5751], ["Ga", 0.669, 0.8319, 0.5698], ["Ga", 0.5049, 0.003, 0.569], ["Ga", 0.6678, 0.3358, 0.5754], ["Ga", 0.8392, 0.6699, 0.5716], ["Ga", 0.8384, 0.1718, 0.57], ["N", 0.1721, 0.6742, 0.5569], ["N", 0.3358, 0.002, 0.5583], ["N", 0.1701, 0.1693, 0.5578], ["N", 0.3378, 0.5052, 0.558], ["N", 0.5054, 0.8363, 0.5564], ["N", 0.504, 0.3382, 0.5596], ["N", 0.6684, 0.6645, 0.5589], ["N", 0.837, 0.0032, 0.5577], ["N", 0.6725, 0.1748, 0.558], ["N", 0.8367, 0.5007, 0.5594], ["N", 0.0036, 0.8364, 0.5575], ["N", 0.0026, 0.3379, 0.557], ["Ga", 0.1674, 0.6684, 0.5179], ["Ga", 0.3329, 0.9998, 0.5186], ["Ga", 0.1674, 0.1643, 0.5175], ["Ga", 0.3373, 0.5033, 0.5176], ["Ga", 0.501, 0.8341, 0.5175], ["Ga", 0.5013, 0.3344, 0.5197], ["Ga", 0.6668, 0.6656, 0.5189], ["Ga", 0.8338, 0.0001, 0.5181], ["Ga", 0.6672, 0.1689, 0.5185], ["Ga", 0.8324, 0.4993, 0.5192], ["Ga", 0.0004, 0.8327, 0.5183], ["Ga", 0.9981, 0.3338, 0.5169], ["N", 0.0, 0.5, 0.5051], ["N", 0.1667, 0.8333, 0.5051], ["N", 0.0, 0.0, 0.5051], ["N", 0.1667, 0.3333, 0.5051], ["N", 0.3333, 0.6667, 0.5051], ["N", 0.3333, 0.1667, 0.5051], ["N", 0.5, 0.5, 0.5051], ["N", 0.6667, 0.8333, 0.5051], ["N", 0.5, 0.0, 0.5051], ["N", 0.6667, 0.3333, 0.5051], ["N", 0.8333, 0.6667, 0.5051], ["N", 0.8333, 0.1667, 0.5051], ["Ga", 0.0, 0.5, 0.4653], ["Ga", 0.1667, 0.8333, 0.4653], ["Ga", 0.0, 0.0, 0.4653], ["Ga", 0.1667, 0.3333, 0.4653], ["Ga", 0.3333, 0.6667, 0.4653], ["Ga", 0.3333, 0.1667, 0.4653], ["Ga", 0.5, 0.5, 0.4653], ["Ga", 0.6667, 0.8333, 0.4653], ["Ga", 0.5, 0.0, 0.4653], ["Ga", 0.6667, 0.3333, 0.4653], ["Ga", 0.8333, 0.6667, 0.4653], ["Ga", 0.8333, 0.1667, 0.4653], ["N", 0.1667, 0.6667, 0.4523], ["N", 0.3333, 1.0, 0.4523], ["N", 0.1667, 0.1667, 0.4523], ["N", 0.3333, 0.5, 0.4523], ["N", 0.5, 0.8333, 0.4523], ["N", 0.5, 0.3333, 0.4523], ["N", 0.6667, 0.6667, 0.4523], ["N", 0.8333, 1.0, 0.4523], ["N", 0.6667, 0.1667, 0.4523], ["N", 0.8333, 0.5, 0.4523], ["N", 0.0, 0.8333, 0.4523], ["N", 1.0, 0.3333, 0.4523], ["Ga", 0.1667, 0.6667, 0.4124], ["Ga", 0.3333, 1.0, 0.4124], ["Ga", 0.1667, 0.1667, 0.4124], ["Ga", 0.3333, 0.5, 0.4124], ["Ga", 0.5, 0.8333, 0.4124], ["Ga", 0.5, 0.3333, 0.4124], ["Ga", 0.6667, 0.6667, 0.4124], ["Ga", 0.8333, 1.0, 0.4124], ["Ga", 0.6667, 0.1667, 0.4124], ["Ga", 0.8333, 0.5, 0.4124], ["Ga", 0.0, 0.8333, 0.4124], ["Ga", 1.0, 0.3333, 0.4124], ["N", 0.0, 0.5, 0.3994], ["N", 0.1667, 0.8333, 0.3994], ["N", 0.0, 0.0, 0.3994], ["N", 0.1667, 0.3333, 0.3994], ["N", 0.3333, 0.6667, 0.3994], ["N", 0.3333, 0.1667, 0.3994], ["N", 0.5, 0.5, 0.3994], ["N", 0.6667, 0.8333, 0.3994], ["N", 0.5, 0.0, 0.3994], ["N", 0.6667, 0.3333, 0.3994], ["N", 0.8333, 0.6667, 0.3994], ["N", 0.8333, 0.1667, 0.3994], ["Ga", 0.0, 0.5, 0.3596], ["Ga", 0.1667, 0.8333, 0.3596], ["Ga", 0.0, 0.0, 0.3596], ["Ga", 0.1667, 0.3333, 0.3596], ["Ga", 0.3333, 0.6667, 0.3596], ["Ga", 0.3333, 0.1667, 0.3596], ["Ga", 0.5, 0.5, 0.3596], ["Ga", 0.6667, 0.8333, 0.3596], ["Ga", 0.5, 0.0, 0.3596], ["Ga", 0.6667, 0.3333, 0.3596], ["Ga", 0.8333, 0.6667, 0.3596], ["Ga", 0.8333, 0.1667, 0.3596], ["N", 0.1667, 0.6667, 0.3466], ["N", 0.3333, 1.0, 0.3466], ["N", 0.1667, 0.1667, 0.3466], ["N", 0.3333, 0.5, 0.3466], ["N", 0.5, 0.8333, 0.3466], ["N", 0.5, 0.3333, 0.3466], ["N", 0.6667, 0.6667, 0.3466], ["N", 0.8333, 1.0, 0.3466], ["N", 0.6667, 0.1667, 0.3466], ["N", 0.8333, 0.5, 0.3466], ["N", 0.0, 0.8333, 0.3466], ["N", 1.0, 0.3333, 0.3466], ["H", 0.3333, 1.0, 0.3258], ["H", 0.1667, 0.1667, 0.3258], ["H", 0.3333, 0.5, 0.3258], ["H", 0.5, 0.8333, 0.3258], ["H", 0.6667, 0.6667, 0.3258], ["H", 0.6667, 0.1667, 0.3258], ["H", 0.8333, 0.5, 0.3258], ["H", 0.0, 0.8333, 0.3258], ["H", 1.0, 0.3333, 0.3258], ["Ga", 0.9921, 0.5085, 0.9985], ["Ga", 0.1757, 0.8371, 0.9961], ["Ga", 0.9996, 0.0121, 0.9963], ["Ga", 0.1705, 0.3598, 0.0022], ["Ga", 0.319, 0.6464, 0.0011], ["Ga", 0.3334, 0.1651, 0.998], ["Ga", 0.502, 0.4974, 0.0011], ["Ga", 0.6667, 0.8265, 0.9992], ["Ga", 0.5006, 0.9918, 0.9971], ["Ga", 0.6609, 0.3252, 0.0088], ["Ga", 0.8442, 0.657, 0.0013], ["Ga", 0.8358, 0.1859, 0.9987], ["N", 0.1634, 0.6687, 0.0126], ["N", 0.3372, 0.0006, 0.0119], ["N", 0.1677, 0.1791, 0.0106], ["N", 0.3441, 0.5016, 0.0165], ["N", 0.4936, 0.8202, 0.0113], ["N", 0.4963, 0.3296, 0.0139], ["N", 0.6754, 0.6632, 0.0125], ["N", 0.8292, 0.0065, 0.0106], ["N", 0.6611, 0.1586, 0.014], ["N", 0.8256, 0.489, 0.017], ["N", 0.0045, 0.8406, 0.0101], ["N", 0.9997, 0.345, 0.0139], ["Ga", 0.1659, 0.6675, 0.0523], ["Ga", 0.3339, 0.9996, 0.0516], ["Ga", 0.1668, 0.1682, 0.0514], ["Ga", 0.3346, 0.5005, 0.0547], ["Ga", 0.499, 0.8315, 0.0518], ["Ga", 0.4972, 0.3326, 0.0539], ["Ga", 0.668, 0.6664, 0.0525], ["Ga", 0.8334, 0.0011, 0.0513], ["Ga", 0.6659, 0.1629, 0.0537], ["Ga", 0.8343, 0.5001, 0.0553], ["Ga", 0.0023, 0.836, 0.0512], ["Ga", 0.9994, 0.3348, 0.0531], ["N", 0.0, 0.5, 0.0659], ["N", 0.1667, 0.8333, 0.0659], ["N", 0.0, 0.0, 0.0659], ["N", 0.1667, 0.3333, 0.0659], ["N", 0.3333, 0.6667, 0.0659], ["N", 0.3333, 0.1667, 0.0659], ["N", 0.5, 0.5, 0.0659], ["N", 0.6667, 0.8333, 0.0659], ["N", 0.5, 0.0, 0.0659], ["N", 0.6667, 0.3333, 0.0659], ["N", 0.8333, 0.6667, 0.0659], ["N", 0.8333, 0.1667, 0.0659], ["Ga", 0.0, 0.5, 0.1057], ["Ga", 0.1667, 0.8333, 0.1057], ["Ga", 0.0, 0.0, 0.1057], ["Ga", 0.1667, 0.3333, 0.1057], ["Ga", 0.3333, 0.6667, 0.1057], ["Ga", 0.3333, 0.1667, 0.1057], ["Ga", 0.5, 0.5, 0.1057], ["Ga", 0.6667, 0.8333, 0.1057], ["Ga", 0.5, 0.0, 0.1057], ["Ga", 0.6667, 0.3333, 0.1057], ["Ga", 0.8333, 0.6667, 0.1057], ["Ga", 0.8333, 0.1667, 0.1057], ["N", 0.1667, 0.6667, 0.1187], ["N", 0.3333, 1.0, 0.1187], ["N", 0.1667, 0.1667, 0.1187], ["N", 0.3333, 0.5, 0.1187], ["N", 0.5, 0.8333, 0.1187], ["N", 0.5, 0.3333, 0.1187], ["N", 0.6667, 0.6667, 0.1187], ["N", 0.8333, 1.0, 0.1187], ["N", 0.6667, 0.1667, 0.1187], ["N", 0.8333, 0.5, 0.1187], ["N", 0.0, 0.8333, 0.1187], ["N", 1.0, 0.3333, 0.1187], ["Ga", 0.1667, 0.6667, 0.1586], ["Ga", 0.3333, 1.0, 0.1586], ["Ga", 0.1667, 0.1667, 0.1586], ["Ga", 0.3333, 0.5, 0.1586], ["Ga", 0.5, 0.8333, 0.1586], ["Ga", 0.5, 0.3333, 0.1586], ["Ga", 0.6667, 0.6667, 0.1586], ["Ga", 0.8333, 1.0, 0.1586], ["Ga", 0.6667, 0.1667, 0.1586], ["Ga", 0.8333, 0.5, 0.1586], ["Ga", 0.0, 0.8333, 0.1586], ["Ga", 1.0, 0.3333, 0.1586], ["N", 0.0, 0.5, 0.1716], ["N", 0.1667, 0.8333, 0.1716], ["N", 0.0, 0.0, 0.1716], ["N", 0.1667, 0.3333, 0.1716], ["N", 0.3333, 0.6667, 0.1716], ["N", 0.3333, 0.1667, 0.1716], ["N", 0.5, 0.5, 0.1716], ["N", 0.6667, 0.8333, 0.1716], ["N", 0.5, 0.0, 0.1716], ["N", 0.6667, 0.3333, 0.1716], ["N", 0.8333, 0.6667, 0.1716], ["N", 0.8333, 0.1667, 0.1716], ["Ga", 0.0, 0.5, 0.2114], ["Ga", 0.1667, 0.8333, 0.2114], ["Ga", 0.0, 0.0, 0.2114], ["Ga", 0.1667, 0.3333, 0.2114], ["Ga", 0.3333, 0.6667, 0.2114], ["Ga", 0.3333, 0.1667, 0.2114], ["Ga", 0.5, 0.5, 0.2114], ["Ga", 0.6667, 0.8333, 0.2114], ["Ga", 0.5, 0.0, 0.2114], ["Ga", 0.6667, 0.3333, 0.2114], ["Ga", 0.8333, 0.6667, 0.2114], ["Ga", 0.8333, 0.1667, 0.2114], ["N", 0.1667, 0.6667, 0.2244], ["N", 0.3333, 1.0, 0.2244], ["N", 0.1667, 0.1667, 0.2244], ["N", 0.3333, 0.5, 0.2244], ["N", 0.5, 0.8333, 0.2244], ["N", 0.5, 0.3333, 0.2244], ["N", 0.6667, 0.6667, 0.2244], ["N", 0.8333, 1.0, 0.2244], ["N", 0.6667, 0.1667, 0.2244], ["N", 0.8333, 0.5, 0.2244], ["N", 0.0, 0.8333, 0.2244], ["N", 1.0, 0.3333, 0.2244], ["H", 0.3333, 1.0, 0.2452], ["H", 0.1667, 0.1667, 0.2452], ["H", 0.3333, 0.5, 0.2452], ["H", 0.5, 0.8333, 0.2452], ["H", 0.6667, 0.6667, 0.2452], ["H", 0.6667, 0.1667, 0.2452], ["H", 0.8333, 0.5, 0.2452], ["H", 0.0, 0.8333, 0.2452], ["H", 1.0, 0.3333, 0.2452], ["O", 0.6521, 0.2293, 0.904], ["Sr", 0.4141, 0.0535, 0.9321], ["Ti", 0.0143, 0.0414, 0.8857], ["O", 0.5669, 0.4119, 0.7208], ["Sr", 0.216, 0.2664, 0.9443], ["O", 0.1733, 0.1843, 0.8984], ["O", 0.0006, 0.034, 0.9592], ["Sr", 0.0512, 0.2251, 0.8076], ["O", 0.3459, 0.6972, 0.6065], ["O", 0.1191, 0.1431, 0.6708], ["O", 0.7776, 0.8276, 0.7064], ["O", 0.5274, 0.5819, 0.6899], ["Sr", 0.3035, 0.251, 0.8532], ["O", 0.5391, 0.9889, 0.9614], ["Ti", 0.0821, 0.4785, 0.7699], ["O", 0.9995, 0.4927, 0.7395], ["O", 0.3962, 0.0944, 0.8722], ["Sr", 0.4336, 0.4593, 0.7824], ["Ti", 0.274, 0.0898, 0.7831], ["O", 0.6628, 0.9959, 0.6541], ["O", 0.9842, 0.4052, 0.8011], ["O", 0.681, 0.7969, 0.9621], ["Sr", 0.7942, 0.971, 0.7483], ["Ti", 0.5837, 0.2411, 0.8714], ["O", 0.233, 0.0522, 0.8186], ["O", 0.7468, 0.0225, 0.8079], ["Ti", 0.1975, 0.6316, 0.6304], ["Sr", 0.4593, 0.112, 0.7307], ["O", 0.2452, 0.7424, 0.7093], ["O", 0.8039, 0.6106, 0.6856], ["O", 0.6667, 0.5356, 0.797], ["Sr", 0.7266, 0.0328, 0.8592], ["Ti", 0.9036, 0.7972, 0.6833], ["O", 0.5596, 0.3868, 0.8646], ["O", 0.7138, 0.8064, 0.8439], ["O", 0.0557, 0.5142, 0.6064], ["Ti", 0.0244, 0.7064, 0.8802], ["O", 0.4329, 0.317, 0.6668], ["O", 0.8183, 0.6344, 0.7398], ["O", 0.6683, 0.8444, 0.6073], ["O", 0.3308, 0.0134, 0.6856], ["Sr", 0.9809, 0.8089, 0.9422], ["O", 0.0169, 0.867, 0.89], ["O", 0.8753, 0.6169, 0.8592], ["O", 0.499, 0.6409, 0.9142], ["O", 0.0879, 0.8743, 0.6626], ["O", 0.2806, 0.4108, 0.8229], ["Sr", 0.5384, 0.0405, 0.7977], ["Sr", 0.7659, 0.0319, 0.9427], ["O", 0.282, 0.1855, 0.7188], ["Sr", 0.8779, 0.0909, 0.6795], ["O", 0.1677, 0.7665, 0.8541], ["O", 0.1374, 0.1257, 0.7689], ["Sr", 0.8068, 0.4531, 0.8209], ["Sr", 0.6634, 0.5262, 0.639], ["Ti", 0.1595, 0.2448, 0.7377], ["O", 0.6761, 0.2187, 0.8429], ["O", 0.4481, 0.2325, 0.7791], ["Ti", 0.2208, 0.8052, 0.6765], ["Ti", 0.6872, 0.0082, 0.6191], ["O", 0.3487, 0.1774, 0.9615], ["Sr", 0.8746, 0.37, 0.636], ["Sr", 0.5003, 0.71, 0.6452], ["O", 0.0816, 0.6314, 0.6613], ["Sr", 0.2637, 0.682, 0.9343], ["O", 0.5912, 0.004, 0.7495], ["Sr", 0.8152, 0.4259, 0.9342], ["Sr", 0.7973, 0.4246, 0.7126], ["O", 0.2961, 0.9565, 0.7659], ["Sr", 0.4494, 0.1066, 0.6396], ["Ti", 0.4222, 0.387, 0.699], ["O", 0.2051, 0.8387, 0.9591], ["O", 0.4649, 0.8968, 0.843], ["Ti", 0.0032, 0.8478, 0.6252], ["O", 0.4814, 0.5114, 0.6118], ["O", 0.9892, 0.1703, 0.7255], ["O", 0.3416, 0.8097, 0.6526], ["O", 0.7369, 0.612, 0.9259], ["O", 0.5071, 0.7429, 0.7965], ["O", 0.0151, 0.078, 0.8499], ["Sr", 0.4228, 0.7572, 0.7455], ["O", 0.8488, 0.1704, 0.6082], ["O", 0.2207, 0.6526, 0.7763], ["Ti", 0.6834, 0.8369, 0.8095], ["O", 0.8468, 0.2598, 0.9644], ["O", 0.1471, 0.8236, 0.6099], ["O", 0.8458, 0.8308, 0.6521], ["O", 0.9237, 0.5988, 0.9717], ["O", 0.0295, 0.6154, 0.9098], ["O", 0.3311, 0.1686, 0.6092], ["Ti", 0.6662, 0.6374, 0.7177], ["Sr", 0.0915, 0.7571, 0.7457], ["O", 0.0505, 0.9103, 0.7112], ["O", 0.8599, 0.6851, 0.6092], ["Ti", 0.597, 0.632, 0.9417], ["O", 0.6726, 0.3426, 0.613], ["O", 0.481, 0.4871, 0.9639], ["O", 0.8565, 0.0268, 0.8986], ["O", 0.5957, 0.67, 0.7476], ["O", 0.2776, 0.4088, 0.716], ["O", 0.9494, 0.6804, 0.7911], ["O", 0.018, 0.9964, 0.6079], ["Sr", 0.2917, 0.639, 0.8231], ["O", 0.1708, 0.3746, 0.765], ["Ti", 0.3467, 0.9088, 0.866], ["Sr", 0.2572, 0.3035, 0.6326], ["Sr", 0.6618, 0.6262, 0.8781], ["O", 0.5377, 0.0159, 0.6058], ["O", 0.2352, 0.5112, 0.6485], ["Ti", 0.7956, 0.6649, 0.7759], ["Ti", 0.1837, 0.0516, 0.6904], ["Sr", 0.9983, 0.8579, 0.8275], ["O", 0.8258, 0.8414, 0.7872], ["Sr", 0.1209, 0.4777, 0.6943], ["O", 0.8759, 0.3096, 0.682], ["O", 0.21, 0.5018, 0.9721], ["O", 0.3608, 0.8569, 0.899]]}, "structure_after_r2scan": {"lattice_angstrom": [[9.567, 5.524, 0.0], [-9.567, 5.524, 0.0], [0.0, 0.0, 49.138]], "sites_fractional": [["Ga", 0.0046, 0.5064, 0.5705], ["Ga", 0.1646, 0.8355, 0.5729], ["Ga", 0.9981, 0.9991, 0.5711], ["Ga", 0.1668, 0.336, 0.5625], ["Ga", 0.3336, 0.6722, 0.5708], ["Ga", 0.3362, 0.1683, 0.5724], ["Ga", 0.496, 0.4992, 0.5748], ["Ga", 0.6647, 0.8299, 0.5698], ["Ga", 0.5005, 0.0011, 0.5685], ["Ga", 0.6652, 0.3339, 0.5742], ["Ga", 0.8337, 0.6663, 0.5713], ["Ga", 0.8336, 0.1678, 0.5705], ["N", 0.168, 0.6727, 0.5576], ["N", 0.3313, 0.9995, 0.5582], ["N", 0.1656, 0.1669, 0.558], ["N", 0.3342, 0.504, 0.5579], ["N", 0.5004, 0.8334, 0.5567], ["N", 0.5008, 0.3367, 0.559], ["N", 0.6643, 0.6627, 0.5588], ["N", 0.8331, 0.0006, 0.5578], ["N", 0.6691, 0.1714, 0.5577], ["N", 0.8342, 0.4998, 0.5588], ["N", 0.9992, 0.8341, 0.5578], ["N", 0.9983, 0.3348, 0.5574], ["Ga", 0.1671, 0.6685, 0.5184], ["Ga", 0.3322, 0.9993, 0.5186], ["Ga", 0.1668, 0.1642, 0.5176], ["Ga", 0.3369, 0.5033, 0.5177], ["Ga", 0.5002, 0.8335, 0.5177], ["Ga", 0.5009, 0.3343, 0.5195], ["Ga", 0.6663, 0.6654, 0.5189], ["Ga", 0.8333, 0.9998, 0.5182], ["Ga", 0.6669, 0.1684, 0.5184], ["Ga", 0.8324, 0.4995, 0.519], ["Ga", 0.0, 0.8327, 0.5185], ["Ga", 0.9974, 0.3335, 0.5172], ["N", 0.0, 0.5, 0.5051], ["N", 0.1667, 0.8333, 0.5051], ["N", 0.0, 0.0, 0.5051], ["N", 0.1667, 0.3333, 0.5051], ["N", 0.3333, 0.6667, 0.5051], ["N", 0.3333, 0.1667, 0.5051], ["N", 0.5, 0.5, 0.5051], ["N", 0.6667, 0.8333, 0.5051], ["N", 0.5, 0.0, 0.5051], ["N", 0.6667, 0.3333, 0.5051], ["N", 0.8333, 0.6667, 0.5051], ["N", 0.8333, 0.1667, 0.5051], ["Ga", 0.0, 0.5, 0.4653], ["Ga", 0.1667, 0.8333, 0.4653], ["Ga", 0.0, 0.0, 0.4653], ["Ga", 0.1667, 0.3333, 0.4653], ["Ga", 0.3333, 0.6667, 0.4653], ["Ga", 0.3333, 0.1667, 0.4653], ["Ga", 0.5, 0.5, 0.4653], ["Ga", 0.6667, 0.8333, 0.4653], ["Ga", 0.5, 0.0, 0.4653], ["Ga", 0.6667, 0.3333, 0.4653], ["Ga", 0.8333, 0.6667, 0.4653], ["Ga", 0.8333, 0.1667, 0.4653], ["N", 0.1667, 0.6667, 0.4523], ["N", 0.3333, 1.0, 0.4523], ["N", 0.1667, 0.1667, 0.4523], ["N", 0.3333, 0.5, 0.4523], ["N", 0.5, 0.8333, 0.4523], ["N", 0.5, 0.3333, 0.4523], ["N", 0.6667, 0.6667, 0.4523], ["N", 0.8333, 1.0, 0.4523], ["N", 0.6667, 0.1667, 0.4523], ["N", 0.8333, 0.5, 0.4523], ["N", 0.0, 0.8333, 0.4523], ["N", 1.0, 0.3333, 0.4523], ["Ga", 0.1667, 0.6667, 0.4124], ["Ga", 0.3333, 1.0, 0.4124], ["Ga", 0.1667, 0.1667, 0.4124], ["Ga", 0.3333, 0.5, 0.4124], ["Ga", 0.5, 0.8333, 0.4124], ["Ga", 0.5, 0.3333, 0.4124], ["Ga", 0.6667, 0.6667, 0.4124], ["Ga", 0.8333, 1.0, 0.4124], ["Ga", 0.6667, 0.1667, 0.4124], ["Ga", 0.8333, 0.5, 0.4124], ["Ga", 0.0, 0.8333, 0.4124], ["Ga", 1.0, 0.3333, 0.4124], ["N", 0.0, 0.5, 0.3994], ["N", 0.1667, 0.8333, 0.3994], ["N", 0.0, 0.0, 0.3994], ["N", 0.1667, 0.3333, 0.3994], ["N", 0.3333, 0.6667, 0.3994], ["N", 0.3333, 0.1667, 0.3994], ["N", 0.5, 0.5, 0.3994], ["N", 0.6667, 0.8333, 0.3994], ["N", 0.5, 0.0, 0.3994], ["N", 0.6667, 0.3333, 0.3994], ["N", 0.8333, 0.6667, 0.3994], ["N", 0.8333, 0.1667, 0.3994], ["Ga", 0.0, 0.5, 0.3596], ["Ga", 0.1667, 0.8333, 0.3596], ["Ga", 0.0, 0.0, 0.3596], ["Ga", 0.1667, 0.3333, 0.3596], ["Ga", 0.3333, 0.6667, 0.3596], ["Ga", 0.3333, 0.1667, 0.3596], ["Ga", 0.5, 0.5, 0.3596], ["Ga", 0.6667, 0.8333, 0.3596], ["Ga", 0.5, 0.0, 0.3596], ["Ga", 0.6667, 0.3333, 0.3596], ["Ga", 0.8333, 0.6667, 0.3596], ["Ga", 0.8333, 0.1667, 0.3596], ["N", 0.1667, 0.6667, 0.3466], ["N", 0.3333, 1.0, 0.3466], ["N", 0.1667, 0.1667, 0.3466], ["N", 0.3333, 0.5, 0.3466], ["N", 0.5, 0.8333, 0.3466], ["N", 0.5, 0.3333, 0.3466], ["N", 0.6667, 0.6667, 0.3466], ["N", 0.8333, 1.0, 0.3466], ["N", 0.6667, 0.1667, 0.3466], ["N", 0.8333, 0.5, 0.3466], ["N", 0.0, 0.8333, 0.3466], ["N", 1.0, 0.3333, 0.3466], ["H", 0.3333, 1.0, 0.3258], ["H", 0.1667, 0.1667, 0.3258], ["H", 0.3333, 0.5, 0.3258], ["H", 0.5, 0.8333, 0.3258], ["H", 0.6667, 0.6667, 0.3258], ["H", 0.6667, 0.1667, 0.3258], ["H", 0.8333, 0.5, 0.3258], ["H", 0.0, 0.8333, 0.3258], ["H", 1.0, 0.3333, 0.3258], ["Ga", 0.9807, 0.4849, 0.9996], ["Ga", 0.1712, 0.8328, 0.9964], ["Ga", 0.9995, 0.0119, 0.997], ["Ga", 0.1738, 0.3506, 0.0012], ["Ga", 0.3176, 0.6418, 0.0009], ["Ga", 0.3357, 0.1663, 0.9971], ["Ga", 0.5096, 0.4967, 0.0011], ["Ga", 0.6602, 0.8254, 0.9991], ["Ga", 0.5016, 0.9955, 0.9985], ["Ga", 0.6804, 0.3297, 0.003], ["Ga", 0.8398, 0.6648, 0.0011], ["Ga", 0.8311, 0.1819, 0.0036], ["N", 0.1567, 0.6574, 0.011], ["N", 0.3347, 0.9985, 0.0116], ["N", 0.17, 0.1757, 0.011], ["N", 0.3464, 0.4983, 0.0156], ["N", 0.4889, 0.8195, 0.0113], ["N", 0.5073, 0.3286, 0.0121], ["N", 0.6727, 0.6678, 0.0131], ["N", 0.8256, 0.0032, 0.0111], ["N", 0.659, 0.158, 0.016], ["N", 0.8325, 0.4997, 0.0165], ["N", 0.0063, 0.8432, 0.0109], ["N", 0.0048, 0.3353, 0.015], ["Ga", 0.1646, 0.6661, 0.0519], ["Ga", 0.3336, 0.9999, 0.0514], ["Ga", 0.1673, 0.1678, 0.0516], ["Ga", 0.3352, 0.5, 0.0542], ["Ga", 0.4984, 0.8318, 0.0519], ["Ga", 0.5004, 0.3319, 0.0523], ["Ga", 0.6677, 0.6669, 0.0527], ["Ga", 0.8325, 0.9999, 0.052], ["Ga", 0.6647, 0.1652, 0.0545], ["Ga", 0.8335, 0.5003, 0.0546], ["Ga", 0.0022, 0.8358, 0.0514], ["Ga", 0.0013, 0.3344, 0.054], ["N", 0.0, 0.5, 0.0659], ["N", 0.1667, 0.8333, 0.0659], ["N", 0.0, 0.0, 0.0659], ["N", 0.1667, 0.3333, 0.0659], ["N", 0.3333, 0.6667, 0.0659], ["N", 0.3333, 0.1667, 0.0659], ["N", 0.5, 0.5, 0.0659], ["N", 0.6667, 0.8333, 0.0659], ["N", 0.5, 0.0, 0.0659], ["N", 0.6667, 0.3333, 0.0659], ["N", 0.8333, 0.6667, 0.0659], ["N", 0.8333, 0.1667, 0.0659], ["Ga", 0.0, 0.5, 0.1057], ["Ga", 0.1667, 0.8333, 0.1057], ["Ga", 0.0, 0.0, 0.1057], ["Ga", 0.1667, 0.3333, 0.1057], ["Ga", 0.3333, 0.6667, 0.1057], ["Ga", 0.3333, 0.1667, 0.1057], ["Ga", 0.5, 0.5, 0.1057], ["Ga", 0.6667, 0.8333, 0.1057], ["Ga", 0.5, 0.0, 0.1057], ["Ga", 0.6667, 0.3333, 0.1057], ["Ga", 0.8333, 0.6667, 0.1057], ["Ga", 0.8333, 0.1667, 0.1057], ["N", 0.1667, 0.6667, 0.1187], ["N", 0.3333, 1.0, 0.1187], ["N", 0.1667, 0.1667, 0.1187], ["N", 0.3333, 0.5, 0.1187], ["N", 0.5, 0.8333, 0.1187], ["N", 0.5, 0.3333, 0.1187], ["N", 0.6667, 0.6667, 0.1187], ["N", 0.8333, 1.0, 0.1187], ["N", 0.6667, 0.1667, 0.1187], ["N", 0.8333, 0.5, 0.1187], ["N", 0.0, 0.8333, 0.1187], ["N", 1.0, 0.3333, 0.1187], ["Ga", 0.1667, 0.6667, 0.1586], ["Ga", 0.3333, 1.0, 0.1586], ["Ga", 0.1667, 0.1667, 0.1586], ["Ga", 0.3333, 0.5, 0.1586], ["Ga", 0.5, 0.8333, 0.1586], ["Ga", 0.5, 0.3333, 0.1586], ["Ga", 0.6667, 0.6667, 0.1586], ["Ga", 0.8333, 1.0, 0.1586], ["Ga", 0.6667, 0.1667, 0.1586], ["Ga", 0.8333, 0.5, 0.1586], ["Ga", 0.0, 0.8333, 0.1586], ["Ga", 1.0, 0.3333, 0.1586], ["N", 0.0, 0.5, 0.1716], ["N", 0.1667, 0.8333, 0.1716], ["N", 0.0, 0.0, 0.1716], ["N", 0.1667, 0.3333, 0.1716], ["N", 0.3333, 0.6667, 0.1716], ["N", 0.3333, 0.1667, 0.1716], ["N", 0.5, 0.5, 0.1716], ["N", 0.6667, 0.8333, 0.1716], ["N", 0.5, 0.0, 0.1716], ["N", 0.6667, 0.3333, 0.1716], ["N", 0.8333, 0.6667, 0.1716], ["N", 0.8333, 0.1667, 0.1716], ["Ga", 0.0, 0.5, 0.2114], ["Ga", 0.1667, 0.8333, 0.2114], ["Ga", 0.0, 0.0, 0.2114], ["Ga", 0.1667, 0.3333, 0.2114], ["Ga", 0.3333, 0.6667, 0.2114], ["Ga", 0.3333, 0.1667, 0.2114], ["Ga", 0.5, 0.5, 0.2114], ["Ga", 0.6667, 0.8333, 0.2114], ["Ga", 0.5, 0.0, 0.2114], ["Ga", 0.6667, 0.3333, 0.2114], ["Ga", 0.8333, 0.6667, 0.2114], ["Ga", 0.8333, 0.1667, 0.2114], ["N", 0.1667, 0.6667, 0.2244], ["N", 0.3333, 1.0, 0.2244], ["N", 0.1667, 0.1667, 0.2244], ["N", 0.3333, 0.5, 0.2244], ["N", 0.5, 0.8333, 0.2244], ["N", 0.5, 0.3333, 0.2244], ["N", 0.6667, 0.6667, 0.2244], ["N", 0.8333, 1.0, 0.2244], ["N", 0.6667, 0.1667, 0.2244], ["N", 0.8333, 0.5, 0.2244], ["N", 0.0, 0.8333, 0.2244], ["N", 1.0, 0.3333, 0.2244], ["H", 0.3333, 1.0, 0.2452], ["H", 0.1667, 0.1667, 0.2452], ["H", 0.3333, 0.5, 0.2452], ["H", 0.5, 0.8333, 0.2452], ["H", 0.6667, 0.6667, 0.2452], ["H", 0.6667, 0.1667, 0.2452], ["H", 0.8333, 0.5, 0.2452], ["H", 0.0, 0.8333, 0.2452], ["H", 1.0, 0.3333, 0.2452], ["O", 0.6265, 0.232, 0.9063], ["Sr", 0.4037, 0.0417, 0.9336], ["Ti", 0.9961, 0.0404, 0.8862], ["O", 0.5368, 0.3839, 0.721], ["Sr", 0.2763, 0.3276, 0.9384], ["O", 0.1548, 0.1886, 0.8973], ["O", 0.9793, 0.0307, 0.9606], ["Sr", 0.02, 0.2057, 0.8076], ["O", 0.3315, 0.6842, 0.6075], ["O", 0.0934, 0.114, 0.6702], ["O", 0.7446, 0.8, 0.7062], ["O", 0.4979, 0.5527, 0.6893], ["Sr", 0.2759, 0.2264, 0.8516], ["O", 0.558, 0.0221, 0.9633], ["Ti", 0.0475, 0.4544, 0.7704], ["O", 0.966, 0.4688, 0.74], ["O", 0.3734, 0.0732, 0.8733], ["Sr", 0.4002, 0.4341, 0.7825], ["Ti", 0.2413, 0.0632, 0.784], ["O", 0.6387, 0.976, 0.6543], ["O", 0.9477, 0.3809, 0.8014], ["O", 0.6504, 0.7991, 0.9611], ["Sr", 0.7583, 0.9474, 0.7474], ["Ti", 0.5573, 0.2255, 0.873], ["O", 0.1953, 0.0225, 0.8192], ["O", 0.7158, 0.0055, 0.8075], ["Ti", 0.1822, 0.61, 0.6316], ["Sr", 0.4281, 0.0873, 0.731], ["O", 0.2098, 0.7115, 0.7108], ["O", 0.7762, 0.5863, 0.685], ["O", 0.6324, 0.5117, 0.7976], ["Sr", 0.7085, 0.0194, 0.859], ["Ti", 0.8741, 0.7732, 0.6834], ["O", 0.5274, 0.3661, 0.8644], ["O", 0.6894, 0.7926, 0.843], ["O", 0.0407, 0.5059, 0.6068], ["Ti", 0.996, 0.6996, 0.8805], ["O", 0.4049, 0.2864, 0.6673], ["O", 0.7833, 0.6073, 0.7403], ["O", 0.6553, 0.8386, 0.6071], ["O", 0.2985, 0.9819, 0.6871], ["Sr", 0.9823, 0.8276, 0.9413], ["O", 0.0099, 0.8718, 0.8889], ["O", 0.8465, 0.6142, 0.8589], ["O", 0.4415, 0.5877, 0.917], ["O", 0.0608, 0.8459, 0.6631], ["O", 0.2514, 0.3908, 0.8228], ["Sr", 0.5084, 0.0249, 0.7984], ["Sr", 0.7702, 0.0407, 0.9446], ["O", 0.2501, 0.1573, 0.7195], ["Sr", 0.8553, 0.0691, 0.6791], ["O", 0.1449, 0.7435, 0.857], ["O", 0.1105, 0.1073, 0.7699], ["Sr", 0.7784, 0.4377, 0.8222], ["Sr", 0.6378, 0.4948, 0.639], ["Ti", 0.1296, 0.2197, 0.738], ["O", 0.6555, 0.2051, 0.8455], ["O", 0.4166, 0.2055, 0.7815], ["Ti", 0.1893, 0.7744, 0.678], ["Ti", 0.6711, 0.9999, 0.6195], ["O", 0.3365, 0.1768, 0.9603], ["Sr", 0.8606, 0.3582, 0.6367], ["Sr", 0.4903, 0.6963, 0.6448], ["O", 0.0571, 0.6033, 0.6616], ["Sr", 0.2265, 0.6572, 0.9335], ["O", 0.5578, 0.9808, 0.7504], ["Sr", 0.7731, 0.4467, 0.9345], ["Sr", 0.7677, 0.3991, 0.7124], ["O", 0.2635, 0.932, 0.766], ["Sr", 0.384, 0.0403, 0.6379], ["Ti", 0.3933, 0.3597, 0.6989], ["O", 0.1966, 0.8297, 0.9592], ["O", 0.4406, 0.877, 0.8438], ["Ti", 0.983, 0.837, 0.6257], ["O", 0.4701, 0.5022, 0.6114], ["O", 0.9598, 0.1412, 0.7252], ["O", 0.3165, 0.7834, 0.6545], ["O", 0.7197, 0.6371, 0.9196], ["O", 0.4721, 0.7209, 0.7967], ["O", 0.9841, 0.0677, 0.8504], ["Sr", 0.3876, 0.7341, 0.7473], ["O", 0.8354, 0.1607, 0.6088], ["O", 0.1844, 0.6286, 0.7773], ["Ti", 0.6496, 0.8197, 0.809], ["O", 0.8292, 0.3291, 0.9756], ["O", 0.1412, 0.8322, 0.6106], ["O", 0.8245, 0.8178, 0.6523], ["O", 0.8686, 0.6244, 0.9671], ["O", 0.9999, 0.6105, 0.9105], ["O", 0.3241, 0.1642, 0.6084], ["Ti", 0.634, 0.6108, 0.7178], ["Sr", 0.0559, 0.7315, 0.747], ["O", 0.017, 0.8816, 0.7118], ["O", 0.8474, 0.6773, 0.6091], ["Ti", 0.5842, 0.6367, 0.9402], ["O", 0.6736, 0.3433, 0.611], ["O", 0.5107, 0.4878, 0.9633], ["O", 0.836, 0.0207, 0.8996], ["O", 0.5596, 0.6432, 0.7473], ["O", 0.248, 0.3807, 0.7162], ["O", 0.9144, 0.6629, 0.7918], ["O", 0.0019, 0.9893, 0.6086], ["Sr", 0.2581, 0.6168, 0.8237], ["O", 0.1368, 0.3525, 0.7647], ["Ti", 0.3258, 0.8871, 0.868], ["Sr", 0.2363, 0.281, 0.633], ["Sr", 0.6174, 0.6046, 0.8751], ["O", 0.5233, 0.0085, 0.6056], ["O", 0.2135, 0.4848, 0.6486], ["Ti", 0.7591, 0.6417, 0.7762], ["Ti", 0.1537, 0.0237, 0.6913], ["Sr", 0.955, 0.8408, 0.828], ["O", 0.7877, 0.8199, 0.7865], ["Sr", 0.0948, 0.4527, 0.6954], ["O", 0.8556, 0.2881, 0.6825], ["O", 0.2103, 0.4837, 0.9704], ["O", 0.3534, 0.8414, 0.9007]]}, "definitions": "The barrier for holes is the channel's valence edge less the insulator's, and that for electrons is the insulator's conduction edge less the channel's. By our own rule, the glass's valence edge passes over one filled level for every 20 anions, which in oxides usually puts it 0.2 to 0.7 eV under the highest, and with nitrogen can put it further. Its conduction edge passes over up to as many empty levels that are spread over fewer than ten atoms.", "run_times": ["r²SCAN and HSE06 on the channel's crystal (4 atoms): 11 s on 16 vCPUs (Intel Xeon).", "melt, quench and vibrations of the glass with PET-MAD, 6 runs (103 atoms): 1,849 to 2,406 s each on 4 vCPUs (AMD EPYC).", "r²SCAN relaxation of the glass in the DFT code, 6 runs (103 atoms): 170 to 1,278 s each on 16 vCPUs (AMD EPYC, Intel Xeon).", "levels of the glass in the DFT code, once with HSE06 and twice with dielectric-dependent PBE0, 6 runs (103 atoms): 339 to 687 s each on 16 vCPUs (AMD EPYC, Intel Xeon).", "melt and quench of the insulator on the channel with PET-MAD, 10 runs (285 atoms): 785 to 4,150 s each on 16 vCPUs (AMD EPYC, Intel Xeon).", "r²SCAN relaxation of the stack in the DFT code, 10 runs (375 atoms): 524 to 1,068 s each on 16 vCPUs (AMD EPYC, Intel Xeon)."]}